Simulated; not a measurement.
{"material": "amorphous C₈₇H₁₃ at 2.854 g/cm³", "family": "covalent amorphous films", "design": {"base": "C", "second": "H", "second_percent": 13, "third": null, "third_percent": 0, "fourth": null, "fourth_percent": 0, "packing": 89}, "nominal_atomic_percent": {"C": 87.0, "H": 13.0}, "method": "One cell of this glass, which learned potentials quenched from the melt and DFT then relaxed. One cell's values scatter about the glass's. Springs hindered gas molecules from forming while it was hot, and where there is Si they also hinder any O from bonding to C or H. The density is an input. So fast a quench leaves far more dangling bonds than a real film has, and the composition may really crystallise or unmix. VASP then calculated the cells in r²SCAN+rVV10 at one k-point, without spin. A cell counts as relaxed if no force is over 0.15 eV/Å. A learned potential proposes how the ions follow a strain or a field, and directions in which it slides are pinned. That can leave one cell's modulus a fifth too high. The moduli are Voigt's averages, an upper bound. Neighbours are counted within 0.4 Å of the sum of their covalent radii but not across four-membered rings, and their means are over the atoms other than hydrogen. The mean bond length averages each kind of bond's median, and leaves out bonds to hydrogen. The formation energy is from the elements' crystals and molecules, whose runs had their own cutoff and k-meshes, with no correction. The electrons' responses are plain r²SCAN's. The spectrum is of independent electrons on a finer mesh, with the empty bands raised by HSE06's shift. The index is at 633 nm, from ε∞ in a finite field, with that spectrum's dispersion. A defect's absorption can pull a cell's index below √ε∞.", "check_against_measurements": {"summary": "Against measurements on deposited films, at their measured densities, this method's mean error, and its root-mean-square error in a change, were: Young's modulus 15% high and 31% (9 cases, and 4 with no value); index 31% high and 76% (10 cases, and 7 with no value); dielectric constant κ 4% low and 23% (13 cases, and 1 with no value). Over amorphous materials of all sorts, they were 1% high and 2% for 50 bond lengths, and 1% high and 13% for 53 coordination numbers. The index did no better than predicting no change. No formation energy or thermal conductivity was compared.", "properties": {"Young's modulus": {"bar": "missed, with an error in a change of 31%, against a bar of 22% and 143% for predicting no change", "least_change_taken_as_resolved": "37%"}, "dielectric constant κ": {"bar": "missed, with an error in a change of 23%, against a bar of 15% and 40% for predicting no change", "least_change_taken_as_resolved": "27%"}, "mean bond length": {"bar": "missed, with an error in a change of 2.7% among films, against a bar of 2% and 22% for predicting no change", "least_change_taken_as_resolved": "4%"}, "mean coordination number": {"bar": "missed, with an error in a change of 13% (15% among films), against a bar of 10% and 69% for predicting no change", "least_change_taken_as_resolved": "17%"}}, "failed": {"refractive index": "an error in a change of 76%, against a bar of 3.5% and 18% for predicting no change"}}, "atoms_in_the_cell": {"C": 94, "H": 14}, "density_g_per_cm3": 2.854, "youngs_modulus_gpa": 590.449, "mean_coordination": 3.638, "mean_bond_length_angstrom": 1.511, "formation_energy_ev_per_atom": 0.451, "pressure_gpa": 10.254, "bulk_modulus_gpa": 315.523, "shear_modulus_gpa": 248.482, "hse06_gap_between_levels_at_gamma_ev": 0.472, "failures": ["It gave no response to a field. Its gap in r²SCAN is under 0.25 eV, which is too narrow for a finite field."], "structure_from_the_learned_potential": {"cubic_cell_side_angstrom": 8.729, "positions_angstrom": {"C": [[2.303, 0.397, 4.706], [0.699, 5.362, 1.449], [7.666, 3.876, 4.393], [8.375, 3.273, 7.586], [4.135, 2.43, 3.961], [0.919, 5.633, 5.279], [1.589, 7.359, 2.861], [4.444, 6.463, 0.133], [3.037, 7.118, 2.443], [1.217, 5.551, 7.791], [0.826, 7.735, 0.59], [4.477, 4.337, 1.709], [3.364, 0.425, 7.104], [5.581, 6.318, 6.184], [5.082, 3.227, 6.233], [6.643, 2.83, 4.478], [5.336, 7.051, 3.175], [6.296, 2.116, 8.43], [3.3, 7.025, 1.087], [0.996, 8.362, 1.899], [0.045, 8.685, 8.456], [7.09, 6.853, 0.938], [6.038, 8.133, 2.776], [1.177, 2.374, 5.87], [8.669, 8.575, 4.525], [4.227, 6.915, 6.256], [0.638, 1.222, 8.012], [2.866, 0.145, 8.461], [5.936, 5.235, 5.512], [1.364, 7.977, 4.251], [1.202, 2.116, 2.1], [3.5, 3.423, 1.219], [7.727, 0.422, 0.888], [2.609, 4.332, 4.052], [6.322, 2.658, 6.021], [2.948, 4.816, 6.577], [0.036, 7.921, 6.959], [1.429, 4.825, 6.502], [1.554, 7.595, 6.562], [1.78, 1.971, 4.516], [1.958, 0.896, 1.827], [0.734, 3.493, 6.499], [2.702, 4.034, 0.19], [1.159, 4.867, 3.94], [6.879, 1.516, 0.883], [2.156, 6.768, 7.639], [3.508, 6.215, 7.366], [8.24, 5.904, 5.629], [0.883, 5.97, 2.839], [8.524, 5.829, 8.026], [3.92, 7.282, 3.697], [7.327, 5.0, 5.179], [3.939, 2.054, 0.856], [7.735, 4.549, 8.233], [8.375, 0.12, 2.216], [6.472, 6.982, 7.073], [7.323, 4.376, 1.026], [6.958, 1.631, 3.567], [8.319, 0.989, 3.501], [4.571, 8.357, 6.631], [3.638, 0.053, 4.082], [0.907, 1.144, 6.553], [4.916, 2.322, 8.466], [0.666, 2.216, 3.464], [2.859, 1.064, 0.673], [3.26, 3.842, 7.598], [5.82, 8.259, 7.507], [8.597, 6.495, 0.612], [6.36, 1.849, 2.191], [0.097, 3.742, 3.523], [5.779, 0.769, 3.194], [7.181, 7.979, 1.893], [1.769, 6.891, 5.244], [5.192, 3.481, 3.98], [0.481, 2.834, 1.206], [3.387, 6.531, 5.012], [2.872, 2.866, 4.137], [8.517, 0.271, 5.971], [3.478, 4.96, 5.161], [4.857, 4.294, 5.183], [6.442, 5.585, 1.396], [5.179, 4.432, 2.866], [2.238, 7.563, 0.116], [5.864, 7.194, 8.515], [7.058, 2.495, 7.24], [5.101, 5.252, 0.709], [4.403, 3.118, 7.433], [1.69, 4.945, 0.338], [0.361, 2.445, 8.588], [7.944, 6.691, 6.892], [8.599, 4.067, 1.786], [5.988, 5.684, 2.838], [2.136, 0.221, 6.258], [4.498, 1.054, 3.807]], "H": [[6.807, 4.685, 7.689], [5.332, 4.643, 8.575], [7.908, 7.807, 4.364], [5.759, 2.722, 2.171], [6.658, 3.553, 1.046], [6.865, 5.652, 3.458], [8.572, 6.224, 3.088], [4.466, 1.599, 1.675], [2.646, 0.768, 2.652], [3.079, 4.663, 3.138], [3.597, 1.469, 7.035], [6.408, 0.412, 7.574], [7.556, 0.742, 6.086], [4.963, 0.122, 5.749]]}}, "structure_relaxed_by_dft": {"cubic_cell_side_angstrom": 8.729, "positions_angstrom": {"C": [[2.299, 0.409, 4.711], [0.694, 5.372, 1.455], [7.663, 3.881, 4.369], [8.363, 3.295, 7.584], [4.141, 2.431, 3.98], [0.93, 5.633, 5.28], [1.597, 7.356, 2.865], [4.442, 6.456, 0.121], [3.051, 7.123, 2.445], [1.213, 5.559, 7.794], [0.828, 7.733, 0.588], [4.453, 4.342, 1.718], [3.382, 0.428, 7.109], [5.585, 6.308, 6.201], [5.115, 3.248, 6.251], [6.644, 2.831, 4.462], [5.346, 7.054, 3.179], [6.312, 2.1, 8.43], [3.312, 7.025, 1.09], [1.005, 8.356, 1.903], [0.038, 8.679, 8.456], [7.073, 6.85, 0.926], [6.036, 8.143, 2.76], [1.164, 2.384, 5.867], [8.669, 8.57, 4.514], [4.232, 6.917, 6.258], [0.577, 1.231, 7.997], [2.885, 0.132, 8.472], [5.944, 5.229, 5.526], [1.365, 7.981, 4.252], [1.205, 2.115, 2.092], [3.461, 3.419, 1.239], [7.721, 0.391, 0.89], [2.615, 4.33, 4.065], [6.323, 2.628, 5.994], [2.968, 4.839, 6.598], [0.027, 7.921, 6.955], [1.439, 4.833, 6.507], [1.55, 7.601, 6.569], [1.78, 1.974, 4.516], [1.962, 0.886, 1.834], [0.759, 3.502, 6.516], [2.706, 4.043, 0.18], [1.168, 4.871, 3.943], [6.898, 1.523, 0.873], [2.149, 6.772, 7.642], [3.504, 6.22, 7.37], [8.248, 5.899, 5.632], [0.891, 5.977, 2.843], [8.521, 5.837, 8.019], [3.928, 7.283, 3.709], [7.343, 4.975, 5.206], [3.937, 2.063, 0.849], [7.73, 4.553, 8.228], [8.387, 0.115, 2.218], [6.475, 6.979, 7.08], [7.325, 4.38, 1.021], [6.962, 1.631, 3.564], [8.327, 0.99, 3.488], [4.581, 8.365, 6.624], [3.644, 0.055, 4.091], [0.884, 1.156, 6.542], [4.931, 2.312, 8.469], [0.666, 2.223, 3.454], [2.863, 1.057, 0.681], [3.279, 3.846, 7.598], [5.836, 8.26, 7.495], [8.592, 6.493, 0.61], [6.346, 1.841, 2.187], [0.101, 3.748, 3.502], [5.781, 0.775, 3.185], [7.171, 7.997, 1.87], [1.773, 6.899, 5.247], [5.196, 3.486, 3.978], [0.467, 2.829, 1.204], [3.396, 6.534, 5.013], [2.876, 2.867, 4.149], [8.508, 0.269, 5.955], [3.487, 4.967, 5.173], [4.864, 4.293, 5.187], [6.435, 5.576, 1.396], [5.161, 4.433, 2.867], [2.237, 7.558, 0.121], [5.874, 7.189, 8.515], [7.087, 2.442, 7.216], [5.088, 5.238, 0.704], [4.433, 3.144, 7.448], [1.688, 4.944, 0.344], [0.309, 2.457, 8.596], [7.948, 6.691, 6.894], [8.601, 4.072, 1.791], [5.982, 5.686, 2.836], [2.141, 0.238, 6.268], [4.499, 1.053, 3.811]], "H": [[6.787, 4.692, 7.705], [5.304, 4.614, 8.576], [7.897, 7.81, 4.342], [5.747, 2.716, 2.157], [6.666, 3.553, 1.043], [6.86, 5.632, 3.458], [8.578, 6.221, 3.102], [4.449, 1.59, 1.67], [2.641, 0.776, 2.667], [3.096, 4.67, 3.158], [3.623, 1.471, 7.059], [6.453, 0.392, 7.559], [7.537, 0.734, 6.058], [4.978, 0.124, 5.74]]}}, "run_times": ["melt and quenches on learned NEPs in LAMMPS, and an anneal on PET-MAD-S 1.6, 6 runs (108 to 109 atoms): 5,824 to 6,145 s each on 4 vCPUs (AMD EPYC).", "r²SCAN+rVV10 relaxation in VASP, 6 runs (108 to 109 atoms): 216 to 2,409 s each on 16 vCPUs (AMD EPYC, Intel Xeon).", "r²SCAN response to a field in VASP, 2 runs (108 to 109 atoms): 580 to 653 s each on 16 vCPUs (AMD EPYC, Intel Xeon).", "r²SCAN+rVV10 force constants in VASP, 2 runs (108 to 109 atoms): 316 to 394 s each on 16 vCPUs (Intel Xeon).", "r²SCAN+rVV10 elastic constants in VASP, 6 runs (108 to 109 atoms): 482 to 1,308 s each on 16 vCPUs (AMD EPYC, Intel Xeon).", "HSE06 levels in VASP, 4 runs (108 to 109 atoms): 65 to 335 s each on 16 vCPUs (AMD EPYC, Intel Xeon).", "r²SCAN optical spectrum in VASP, 4 runs (108 to 109 atoms): 216 to 392 s each on 16 vCPUs (AMD EPYC, Intel Xeon).", "r²SCAN response to a field in VASP, with no result, 2 runs: 39 to 65 s each on 16 vCPUs (AMD EPYC, Intel Xeon)."]}